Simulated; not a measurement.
{"series": "Sc(CH3NC(CH3)NCH2)*, on the clean faces of conductors", "what_changes": "the face", "about": "These values are gathered from the members' own records, and the series may have further members that aren't given here. A pair of members is compared in the methods that have both. The methods disagree on it if two put it in opposite orders, each by more than any stated margin, and it's otherwise too close to tell if one is within that margin. Signs are counted likewise. A percentage is null where the mean size is within the margin. Agreement between methods doesn't show that they're right.", "quantities": [{"quantity": "the energy of Sc(solid) + 4 CH4(g) + 2 NH3(g) → Sc(CH3NC(CH3)NCH2)* + 7 H2(g), in eV", "methods_and_checks": ["Plane-wave PAW DFT. rev-vdW-DF2 made the structures and vibrations, from starts that learned potentials proposed, and r²SCAN+rVV10, optB88-vdW and RPBE are single points on those structures. optB88-vdW is close kin to rev-vdW-DF2, so their agreement shows little, and RPBE has no dispersion, so it binds large fragments too weakly. A star marks what is adsorbed. Each fragment is alone in its cell on a clean face, where a film that grows is crowded and rough. Energies are electronic, with no zero-point energy unless they say so. Against 9 binding energies of H, O and small molecules on Ru, Rh and Ir, derived from measurements, the mean absolute error was 0.33 eV (29% of the mean size) in rev-vdW-DF2, 0.49 (43%) in r²SCAN+rVV10, 0.33 (29%) in optB88-vdW and 0.29 (25%) in RPBE. In rev-vdW-DF2, all of them were too strong. RPBE's error is mostly that of NH₃ and two alkanes, which it binds too weakly or not at all. In rev-vdW-DF2, 7 differences between them of over 0.2 eV (0.61 on average) were 25% off, and 100% had the right sign. So rev-vdW-DF2 missed our pass mark (0.2 eV and 25%, with differences under 50% off and 85% right in sign). Trends between faces are barely tested. No measured case had a halogen, a precursor or a large ligand, or was on Mo or a compound. In all 26 whole reactions that were checked against tabulated enthalpies (of metal halides, carbonyls and RuO₄), all four methods put the way from the gaseous precursor to the film too far uphill, by a mean 1.6 to 1.9 eV a molecule (47% to 57% of the mean size). Their spread doesn't show this error, and how it's shared among the steps is unknown."], "members": [{"member": "Al₃Sc(111)", "rev-vdW-DF2": 2.66, "r²SCAN+rVV10": 3.1, "optB88-vdW": 2.5, "RPBE": 4.46}, {"member": "ScSi(010)", "rev-vdW-DF2": 2.87, "r²SCAN+rVV10": 3.35, "optB88-vdW": 2.62, "RPBE": 4.86}], "agreement": {"margin": 0.05, "all methods but RPBE": {"on_each_member's_sign": {"agree": 2, "disagree": 0}, "on_each_pair's_order": {"agree": 1, "disagree": 0}}, "all methods": {"on_each_member's_sign": {"agree": 2, "disagree": 0}, "on_each_pair's_order": {"agree": 1, "disagree": 0}}, "r²SCAN+rVV10 against rev-vdW-DF2": {"on_each_member's_sign": {"agree": 2, "disagree": 0}, "on_each_pair's_order": {"agree": 1, "disagree": 0}, "mean_difference": 0.46, "mean_absolute_difference_as_percent_of_the_mean_size": 16.6, "mean_absolute_difference_in_changes_between_members_as_percent_of_their_mean_size": 19.0}, "optB88-vdW against rev-vdW-DF2": {"on_each_member's_sign": {"agree": 2, "disagree": 0}, "on_each_pair's_order": {"agree": 1, "disagree": 0}, "mean_difference": -0.205, "mean_absolute_difference_as_percent_of_the_mean_size": 7.4, "mean_absolute_difference_in_changes_between_members_as_percent_of_their_mean_size": 42.9}, "RPBE against rev-vdW-DF2": {"on_each_member's_sign": {"agree": 2, "disagree": 0}, "on_each_pair's_order": {"agree": 1, "disagree": 0}, "mean_difference": 1.9, "mean_absolute_difference_as_percent_of_the_mean_size": 68.5, "mean_absolute_difference_in_changes_between_members_as_percent_of_their_mean_size": 90.5}}}]}